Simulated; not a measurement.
{"formula": "RbCrMoF6", "space_group": "C2/c", "property": "magnetic ordering temperature, exchange couplings and magnons", "method": {"name": "r²SCAN+U (U = 1 eV on Cr and 2.7 eV on Mo) fit to collinear orders' energies, with a classical Monte Carlo", "program": "The DFT code and UppASD 6.0.2", "known_error": "On oxides and fluorides with a U it was mostly too low, and came within a quarter of the measured ordering temperature for 7 of 9 in our first test but only 1 of 11 in a second, where it gave 0.1 to 2 times the measured one, and it was far too high for a ferromagnetic iodide."}, "notes": ["The couplings are from the energies of collinear orders, with the relaxed crystal held. 12 runs were made, in cells of up to 72 atoms. The k-meshes have 8 to 16 points.", "The magnons are from linear spin-wave theory without anisotropy.", "The Curie–Weiss temperature is much rougher than an ordering temperature, and can have the wrong sign where couplings compete.", "A coupling's neighbours are the number of such pairs that an atom of its first site has, on average.", "With a U the couplings and magnons may still be too strong. Classical spins order too low, which can hide that in the temperature.", "The remaining notes are on the crystal's structure and ground state.", "The gap in r²SCAN+U may be too narrow, but a U on Mo or W can also open a gap in a crystal that is really a metal.", "r²SCAN+U can choose the wrong magnetic order, or give one to a crystal that really has none.", "With a U, an order of the d orbitals can distort a crystal far more than it really does."], "caution": "Some of these results are doubtful; see the notes after them.", "values": {"neel_temperature_K": 19, "mean_field_temperature_K": 61, "curie_weiss_temperature_K": 41, "model_keeps_the_order": true, "magnon_bandwidth_meV": 17, "fastest_magnon_speed_km_per_s": 1.4, "slowest_magnon_speed_km_per_s": 0.1, "mean_spins_with_what_they_induce_μB": {"Cr": 4.0, "Mo": 3.0}, "chief_couplings": [{"pair": "Cr–Mo", "distance_Å": 3.16, "neighbours": 1, "spins": "opposed", "J_meV": -2.5}, {"pair": "Cr–Mo", "distance_Å": 3.3, "neighbours": 2, "spins": "parallel", "J_meV": 6.66}, {"pair": "Cr–Mo", "distance_Å": 6.0, "neighbours": 2, "spins": "parallel", "J_meV": 0.01}, {"pair": "Mo–Mo", "distance_Å": 5.54, "neighbours": 4, "spins": "opposed", "J_meV": 0.02}, {"pair": "Mo–Mo", "distance_Å": 5.8, "neighbours": 2, "spins": "parallel", "J_meV": -0.02}, {"pair": "Cr–Cr", "distance_Å": 5.8, "neighbours": 2, "spins": "parallel", "J_meV": 0.05}]}, "structure": {"cell": {"a": 5.801, "b": 9.45, "c": 11.983, "beta": 91.69}, "sites": [["Rb", "4a", 0, 0, 0], ["Cr", "4e", 0, 0.3214, 0.25], ["Mo", "4e", 0, 0.6555, 0.25], ["F", "8f", 0.1323, 0.4819, 0.3419], ["F", "8f", 0.1569, 0.1986, 0.8503], ["F", "8f", 0.1873, 0.1716, 0.3315]], "relaxed_in": "r²SCAN+U (U = 1 eV on Cr and 2.7 eV on Mo)", "starting_structure": "a calculated one from the Alexandria database"}, "ground_state": {"method": "r²SCAN+U", "program": "dft", "energy_above_hull_meV_per_atom": 91, "magnetic_order": "antiferromagnetic"}, "notes_on_the_results": {"notes": ["They are fitted to E = −Σ J e·e over pairs of unit vectors, so a positive J favours parallel spins. There are 7 couplings, out to 6.0 Å, which take in those of longer bonds. Of the couplings, 1 is too small to tell from none, and taken as none. The fit misses the energies by 0.01 meV per spin, where those energies span 16 meV per spin.", "All of one atom's couplings add up to: Cr +15.9, Mo +15.7 meV. In such a sum each counts as positive where it favours this order. In the model, parallel spins lie 2.5 meV per spin above this order, with the structure held.", "In the model this order is stable against every small turn, so no spiral, canting or other order lies lower.", "In one direction its order has next to no stiffness, since its layers or chains are hardly coupled or since couplings cancel, and a lone layer or chain of such spins never quite orders. So the Monte Carlo's figure is only an estimate: the temperature at which the order spreads across the finite sample that was simulated, or across one of its layers. Whether and where the real crystal orders would depend on its anisotropy and on quantum fluctuations, which are left out.", "With the same couplings, quantum spins that all had one S would have mean-field and Curie–Weiss temperatures (S + 1)/S times as large as these classical ones. But the model's moments differ in size, and if the real spins do too, no such factor holds.", "The remaining notes are on the crystal's structure and ground state.", "The crystal's relaxation began in space group P-31c with 18 atoms in the primitive cell, and didn't keep that symmetry.", "The lowest calculated mixture of competing phases rests on the fitted energy of Mo, with which that metal's compounds are usually off by 0.1 eV for each of its atoms, and seldom by over 0.3. Alloys and other metal-rich compounds of Mo are left out in r²SCAN+U, and one of them might lower the mixture."]}, "run_times": {"this_property": ["r²SCAN+U single point, 12 runs (spin-polarised): from 7 s (36 atoms, 16 k-points) to 35 s (72 atoms, 8 k-points) on 16 vCPUs (AMD EPYC), summing to 2.9 min.", "UppASD, classical Heisenberg Monte Carlo temperature scan with the model's ground state and spin waves (8 spins and 36 couplings per cell, supercells of some thousands of spins): 29 s on 16 vCPUs (AMD EPYC).", "Together these used 54 vCPU-minutes."]}}